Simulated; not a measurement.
{"formula": "Li3Pa2ZrSe6", "space_group": "C2/m", "property": "altermagnetism and spin splitting", "method": {"name": "r²SCAN", "program": "dft", "known_error": "Its classing of a given order agreed with a second analysis for all 137 antiferromagnets in our tests, so it is as sure as the calculated order and structure."}, "notes": ["The values leave out spin–orbit coupling.", "The remaining notes are on the crystal's structure and ground state.", "Few compounds of Pa have been made, so a missing competing phase is likelier than usual.", "A partly filled 5f shell has several states in r²SCAN, and a calculation can end in one that is up to 0.1 eV per atom above the lowest, with another gap and another ranking of the magnetic orders. In our tests, r²SCAN's volumes for metals with moments on uranium, plutonium or americium ran from 6% too small to 15% too large.", "DFT can miss strong correlation in the 5f bands of protactinium, so the real states at the Fermi level may be quite different.", "r²SCAN can give a metal moments that are too large, or that the real one lacks, and can choose the wrong order."], "caution": "The crystal's structure or ground state is in some doubt; see the notes after the results.", "values": {"is_altermagnet": false, "largest_spin_moment_within_a_sphere_μB": 1.32}, "structure": {"cell": {"a": 17.619, "b": 3.917, "c": 8.142, "beta": 106.65}, "sites": [["Li", "2a", 0, 0, 0], ["Li", "4i", 0.3374, 0, 0.6625], ["Pa", "4i", 0.327, 0, 0.1524], ["Zr", "2c", 0, 0, 0.5], ["Se", "4i", 0.1562, 0, 0.1012], ["Se", "4i", 0.1635, 0, 0.5772], ["Se", "4i", 0.5009, 0, 0.7393]], "relaxed_in": "r²SCAN", "starting_structure": "a calculated one from the Alexandria database"}, "ground_state": {"method": "r²SCAN", "program": "dft", "energy_above_hull_meV_per_atom": 38, "magnetic_order": "antiferromagnetic"}, "notes_on_the_results": {"notes": ["In the calculated order, spins are parallel out to 7.03 Å, and opposed in all of the Pa–Zr pairs at 7.11 Å and in all of the Pa–Pa pairs at 7.21 Å. The real crystal's pattern can be another.", "It isn't an altermagnet, since a translation takes one spin's atoms to the other's, which makes the two spins' bands the same at every k-point. None of the orders that were searched is one.", "The remaining notes are on the crystal's structure and ground state.", "The moments on protactinium are the spins alone, without the orbital moment, which opposes the spin and is usually as large or larger. The real moments on protactinium, and their order, may be quite different, and in many such metals they vanish."]}}